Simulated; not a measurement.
{"formula": "Rb2MgSnTe4", "space_group": "I-42m", "property": "spin–orbit splittings at the band edges", "method": {"name": "r²SCAN with spin–orbit coupling", "program": "dft", "known_error": "In our tests on 11 semiconductors with no atom heavier than tellurium, r²SCAN's split-off energies were typically 5% under the measured ones (in Carrier and Wei, arXiv:cond-mat/0403409), while its gaps are usually too narrow, and its spin splittings have had only one test against measurement (Sakano et al., arXiv:1205.3005)."}, "notes": ["The bands, and so the gap, were made self-consistent with spin–orbit coupling, with no atom moved.", "Coordinates of k are in the reciprocal axes of the conventional cell.", "The remaining notes are on the crystal's structure and ground state.", "The gap in r²SCAN+rVV10 is typically 20 to 30% too narrow, by our tests.", "With spin–orbit coupling a gap in r²SCAN+rVV10 is usually too narrow, so it needn't be nearer the real one than the gap without."], "values": {"r²SCAN_gap_without_the_coupling_eV": 1.36, "r²SCAN_gap_with_the_coupling_eV": 1.15, "valence_top_at": "Γ", "conduction_bottom_at": "zone-boundary point k = (1, 0, 0)", "valence_spin_splitting_meV": 0, "valence_spin_splitting_coefficient_α_eV_Å": "under 0.05", "conduction_spin_splitting_meV": 0, "conduction_spin_splitting_coefficient_α_eV_Å": 0.08}, "structure": {"cell": {"a": 8.836, "c": 7.323}, "sites": [["Rb", "4c", 0, 0.5, 0], ["Mg", "2a", 0, 0, 0], ["Sn", "2b", 0, 0, 0.5], ["Te", "8i", 0.1704, 0.1704, 0.2571]], "relaxed_in": "r²SCAN+rVV10", "starting_structure": "a calculated one, made by putting other elements into a structure from the Materials Project or the Crystallography Open Database and relaxing it with the learned potential PET-OMat"}, "ground_state": {"method": "r²SCAN+rVV10", "program": "dft", "energy_above_hull_meV_per_atom": 0, "magnetic_order": "none"}, "notes_on_the_results": {"notes": ["Without the coupling, neither edge is a threefold level that lies clear of the other bands, so no split-off energy is given.", "Spins at the valence edge: the band's two branches lie within 1 meV of each other. Near Γ they have no splitting that is linear in k, or one with a coefficient under 0.05 eV Å. The fit gives about 0.033, which is too small to be resolved here.", "Spins at the conduction edge: the band's two branches lie within 1 meV of each other. Near the zone-boundary point k = (1, 0, 0) they part by 2αk, with a linear coefficient α of 0.08 eV Å across [0 0 1] and next to nothing along it. The spins turn the opposite way to k as k goes round the point, in Dresselhaus's pattern. Their component along any one axis makes up at most 50% of their squared length, with each direction of k weighted by its splitting squared. Rashba's pattern makes up 0% of the spins' squared length, with the same weights."]}, "run_times": {"this_property": ["r²SCAN single point, 2 runs (8 atoms): 10 s (32 k-points) and 16 s (5×5×5 k-mesh) on 4 vCPUs (Intel Xeon).", "r²SCAN single point with band energies, 2 runs (8 atoms, 32 k-points): 11 s (bands at 12 k-points) and 16 s (bands at 38 k-points) on 4 vCPUs (Intel Xeon).", "r²SCAN+SOC single point with band energies (8 atoms, 32 k-points, with a search for the band edges over many further k-points): 16 s on 16 vCPUs (AMD EPYC).", "Together these used 7.8 vCPU-minutes."]}}